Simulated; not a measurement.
{"formula": "TiIrAl", "space_group": "P-62m", "property": "plasma frequency and Fermi velocity", "method": {"name": "r²SCAN", "program": "The DFT code and BoltzTraP2 26.3.1", "known_error": "In our tests on 28 metals, its plasma frequencies missed the measured ones by 13% in the median and were mostly too high, most of all in the magnets Fe and FeSn, at 1.7 and 2.6 times the measured."}, "notes": ["BoltzTraP2 interpolated the bands from 144 irreducible k-points. The sums over the Fermi surface are at 300 K, without spin–orbit coupling. The plasma frequency is Drude's, unscreened. All electrons are taken to have one mean free path λ, which isn't calculated. Correlations that make electrons heavier are left out."], "caution": "Some of these results are doubtful; see the notes after them.", "values": {"plasma_frequency_eV": 1.34, "rms_fermi_velocity_1e5_m_per_s": 2.47, "resistivity_times_mean_free_path_1e-16_ohm_m2": 72.1, "lowest_plasma_frequency_eV": 1.04, "highest_plasma_frequency_eV": 1.46, "resistivity_times_mean_free_path_along_best_axis_1e-16_ohm_m2": 62.5, "resistivity_times_mean_free_path_along_worst_axis_1e-16_ohm_m2": 104}, "structure": {"cell": {"a": 7.25, "c": 2.983}, "sites": [["Ti", "3f", 0.3842, 0, 0], ["Ir", "1a", 0, 0, 0], ["Ir", "2d", "1/3", "2/3", 0.5], ["Al", "3g", 0.7163, 0, 0.5]], "relaxed_in": "r²SCAN", "starting_structure": "a calculated one from the Open Quantum Materials Database"}, "ground_state": {"method": "r²SCAN", "program": "dft", "energy_above_hull_meV_per_atom": 17, "magnetic_order": "none"}, "notes_on_the_results": {"notes": ["The plasma frequency is 1.46 eV in the ab plane and 1.04 along c, with a root mean square of 1.34. On their own k-mesh, these sums have 0.17 states per eV and atom at the Fermi level.", "The resistivity times λ is 62.5 × 10⁻¹⁶ Ω m² in the ab plane and 104 along c, with a harmonic mean of 72.1.", "In this method it has few carriers, whose number rests on a slight overlap of the bands, so these figures are only rough."]}, "run_times": {"this_property": ["r²SCAN single point with band energies, 2 runs (9 atoms, 468 k-points): 22 s (bands at 72 k-points) and 25 s (bands at 144 k-points) on 4 vCPUs (AMD EPYC).", "r²SCAN single point with band energies (9 atoms, 468 k-points, bands at 320 k-points): 13 s on 16 vCPUs (AMD EPYC).", "BoltzTraP2, band interpolation and Boltzmann transport, 2 runs (9 atoms, 7 bands): 4 s (72 irreducible k-points) and 4 s (144 irreducible k-points) on 4 vCPUs (AMD EPYC).", "Together these used 7.1 vCPU-minutes."]}}